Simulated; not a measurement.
{"formula": "Mn2Ir", "space_group": "Cmcm", "property": "phonon spectrum", "method": {"name": "harmonic phonons by finite displacements in r²SCAN", "program": "The DFT code for the forces and phonopy 4.13 for the interpolation, with our own scripts for the force constants and sums", "known_error": "In our tests on crystals that r²SCAN makes magnetic metals, the highest optical frequency at Γ, without any longitudinal shift, was typically 4% from the measured one and at worst 19% (12 crystals), but it gave a stable ferromagnet (hcp Co) a large imaginary mode in two programs."}, "notes": ["The force constants are from frozen waves at 12 distinct wavevectors, on a superlattice that is at least 10 Å across.", "The electrons are smeared by 0.15 eV, which weakens any anomaly that comes from the Fermi surface.", "The sums over the modes are given whether or not the crystal survives to each temperature, and leave out anharmonicity, thermal expansion, the electrons' part and the spins' part.", "The k-points can move a metal's low modes far: in our tests a denser mesh raised one by half in one metal, and made a large imaginary one real in another.", "An instability that the Fermi surface causes between the calculated wavevectors could be missed, as could a weak one to a uniform strain.", "The Debye temperature is that of a Debye spectrum with the same mean frequency, and can lie far from the usual one, which rests on the sound waves.", "The dispersion's lines are in the reciprocal axes of the conventional cell, and run from Γ up to the wave that doubles the primitive cell. A point with * is interpolated, which is least sure for the lowest branches, and can make a real mode imaginary.", "Wavevectors q are in the reciprocal axes of the conventional cell. After ≡ comes the shortest equivalent one.", "The values leave out spin–orbit coupling.", "The remaining notes are on the crystal's structure and ground state.", "r²SCAN can give a metal moments that are too large, or that the real one lacks, and can choose the wrong order.", "r²SCAN's large moments on Mn made several metals' volumes over 5% too large in our tests."], "caution": "The crystal's structure or ground state is in some doubt; see the notes after the results.", "structure": {"cell": {"a": 3.748, "b": 11.653, "c": 3.797}, "sites": [["Mn", "4c", 0, 0.0782, 0.25], ["Mn", "4c", 0, 0.7531, 0.25], ["Ir", "4c", 0, 0.4144, 0.25]], "relaxed_in": "r²SCAN", "starting_structure": "a calculated one from the Alexandria database"}, "values": {"has_imaginary_modes": false, "highest_frequency_cm-1": 271, "optical_frequencies_at_gamma_cm-1": [118, 127, 137, 147, 172, 179, 199, 201, 209, 212, 230, 244, 250, 254, 259], "frequencies_at_zone_boundary_cm-1": {"q = (1, 0, 0) ≡ (0, 1, 0)": [68, 79, 98, 104, 106, 125, 136, 181, 187, 190, 199, 214, 217, 221, 232, 242, 256, 268], "q = (1, 0, 1/2) ≡ (0, 1, 1/2)": [92, 92, 113, 113, 142, 142, 167, 167, 189, 189, 204, 204, 243, 243, 243, 243, 249, 249], "q = (1/2, 1/2, 0)": [95, 103, 108, 114, 131, 133, 169, 177, 180, 183, 209, 212, 213, 230, 239, 245, 262, 268], "q = (1/2, 1/2, 1/2)": [99, 99, 103, 103, 113, 113, 138, 138, 165, 165, 201, 201, 228, 228, 253, 253, 264, 264], "q = (0, 0, 1/2)": [107, 107, 109, 109, 132, 132, 168, 168, 197, 197, 205, 205, 210, 210, 250, 250, 268, 268]}, "dispersion_cm-1": {"(ζ, 0, 0)": {"ζ = 0": [0, 0, 0, 118, 127, 137, 147, 172, 179, 199, 201, 209, 212, 230, 244, 250, 254, 259], "ζ = 1/4*": [67, 70, 87, 119, 126, 141, 153, 170, 184, 205, 207, 208, 209, 235, 243, 249, 250, 260], "ζ = 1/2": [94, 103, 108, 115, 131, 134, 164, 179, 183, 186, 202, 212, 215, 229, 243, 245, 259, 268], "ζ = 3/4*": [78, 82, 92, 118, 125, 135, 153, 171, 186, 188, 192, 217, 217, 225, 244, 248, 256, 268], "ζ = 1": [68, 79, 98, 104, 106, 125, 136, 181, 187, 190, 199, 214, 217, 221, 232, 242, 256, 268]}, "(0, ζ, 0)": {"ζ = 0": [0, 0, 0, 118, 127, 137, 147, 172, 179, 199, 201, 209, 212, 230, 244, 250, 254, 259], "ζ = 1/4*": [23, 24, 33, 117, 124, 136, 146, 174, 180, 197, 201, 209, 217, 229, 238, 249, 255, 262], "ζ = 1/2": [43, 47, 64, 113, 117, 136, 142, 178, 180, 192, 204, 209, 223, 226, 229, 246, 255, 265], "ζ = 3/4*": [60, 67, 91, 107, 108, 134, 136, 181, 185, 188, 205, 209, 221, 223, 229, 243, 256, 267], "ζ = 1": [68, 79, 98, 104, 106, 125, 136, 181, 187, 190, 199, 214, 217, 221, 232, 242, 256, 268]}, "(0, 0, ζ)": {"ζ = 0": [0, 0, 0, 118, 127, 137, 147, 172, 179, 199, 201, 209, 212, 230, 244, 250, 254, 259], "ζ = 1/8*": [36, 36, 47, 121, 126, 137, 147, 171, 181, 199, 200, 209, 211, 232, 244, 247, 254, 264], "ζ = 1/4*": [68, 68, 86, 124, 127, 136, 150, 169, 186, 198, 201, 208, 209, 234, 238, 253, 254, 269], "ζ = 3/8*": [92, 92, 108, 119, 131, 132, 160, 169, 192, 200, 201, 207, 207, 222, 245, 252, 262, 271], "ζ = 1/2": [107, 107, 109, 109, 132, 132, 168, 168, 197, 197, 205, 205, 210, 210, 250, 250, 268, 268]}}, "density_of_states": {"bin_width_cm-1": 20, "percent_of_modes": [0, 0, 1, 3, 8, 11, 10, 6, 9, 9, 12, 9, 15, 7]}, "mean_frequency_cm-1": 178, "mean_frequency_by_element_cm-1": {"Mn": 206, "Ir": 120}, "debye_temperature_of_the_mean_frequency_K": 341, "widest_gap_cm-1": 0, "zero_point_energy_meV_per_atom": 33.0, "vibrational_free_energy_meV_per_atom": {"50 K": 33, "100 K": 30, "200 K": 13, "298 K": -15, "600 K": -142, "1000 K": -370}, "vibrational_entropy_J_per_K_mol_atoms": {"50 K": 2.3, "100 K": 9.4, "200 K": 22.3, "298 K": 31.3, "600 K": 48.2, "1000 K": 60.8}, "isochoric_heat_capacity_J_per_K_mol_atoms": {"50 K": 5.8, "100 K": 14.9, "200 K": 21.6, "298 K": 23.3, "600 K": 24.5, "1000 K": 24.8}, "isochoric_specific_heat_at_298_K_J_per_g_K": 0.232, "mean_on_site_force_constant_N_per_m": {"Mn": 145, "Ir": 180}, "rms_displacement_along_one_axis_at_298_K_Å": {"Mn": 0.067, "Ir": 0.061}, "rms_displacement_along_one_axis_at_0_K_Å": {"Mn": 0.04, "Ir": 0.028}, "rms_displacement_by_axis_at_298_K_Å": {"Mn": {"a": 0.066, "b": 0.065, "c": 0.07}, "Ir": {"a": 0.062, "b": 0.059, "c": 0.061}}}, "ground_state": {"method": "r²SCAN", "program": "dft", "energy_above_hull_meV_per_atom": 12, "magnetic_order": "antiferromagnetic"}, "notes_on_the_results": {"notes": ["The zone's boundary is listed only where a wave doubles the cell. The softest mode there has 82% of its kinetic energy on Ir and 18% on Mn, and moves the atoms mostly along c. Ir moves furthest.", "The spectrum has no gap wider than 6 cm⁻¹.", "The forces are those of its calculated antiferromagnetic order at 0 K.", "The remaining notes are on the crystal's structure and ground state.", "The crystal lies 12 meV per atom above another structure of this formula, one from our own calculations in space group Cmmm."]}, "run_times": {"this_property": ["r²SCAN single point, 57 runs (spin-polarised): from 26 s (6 atoms, 1,536 k-points) to 8.9 min (24 atoms, 384 k-points) on 16 vCPUs, summing to 2.9 h.", "phonopy, phonon spectrum and thermal properties from given force constants (6 atoms): 2 s on 4 vCPUs (AMD EPYC).", "phonopy, phonon density of states from given force constants (6 atoms): 2 s on 4 vCPUs (AMD EPYC).", "phonopy, phonon dispersion from given force constants (6 atoms): 2 s on 4 vCPUs (AMD EPYC).", "Together these used 47 vCPU-hours."]}}